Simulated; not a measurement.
{"formula": "Pd3GaSn", "space_group": "P2_1/m", "property": "relaxed structure and formation energy", "method": {"name": "r²SCAN", "program": "dft", "known_error": "On alloys and other crystals with few anions or none in our tests, it missed measured formation enthalpies by 0.05 eV per atom and volumes by 1.5% on average. Its competing phases and elements may have used any of our builds. Put on one zero, their energies agreed within 0.13 meV per atom in nine of ten, but about one magnetic run in fifty ended in another state."}, "notes": ["The values with spin–orbit coupling rest on a further run, with no atom moved. All the others leave it out.", "The hull is built from a list of measured and predicted phases of these elements, in the same method. Most of those were relaxed by a learned potential and then loosely by DFT, which in a few left the potential's cell as it was.", "In our tests the cohesive energies of 22 transition metals missed by 0.4 eV per atom on average, and a compound carries its elements' errors in proportion.", "The states at the Fermi level are averaged over about 0.1 eV.", "A label such as Pd1 counts that element's sites, in the structure's order.", "The formation energy is relative to fcc Pd (ferromagnetic in r²SCAN, unlike the real metal; the moments lower that metal by about 10 meV per Pd atom), α-Ga and grey Sn.", "Our list of phases has no other structure of this formula, so none was compared.", "r²SCAN puts grey tin, the reference for Sn, about 0.1 eV per atom too far below white tin, the metal (against the real difference in Mehl et al., arXiv:2010.07168). So a metal's formation energy can be about 0.1 eV too high for each Sn atom, as our fit to measured intermetallics also finds, with a wide scatter. That changes its energy above the hull only where elemental Sn is a competing phase."], "caution": "Some of these results are doubtful; see the notes after them.", "structure": {"cell": {"a": 7.221, "b": 3.119, "c": 7.511, "beta": 105.09}, "sites": [["Pd", "2e", 0.1603, 0.25, 0.0978], ["Pd", "2e", 0.1955, 0.25, 0.4902], ["Pd", "2e", 0.6601, 0.25, 0.1408], ["Ga", "2e", 1.0401, 0.25, 0.7488], ["Sn", "2e", 0.5652, 0.25, 0.7033]], "relaxed_in": "r²SCAN", "before_relaxation": {"source": "a calculated one from the Alexandria database", "space_group": "P2_1/m", "cell": {"a": 6.936, "b": 3.44, "c": 7.161, "beta": 97.84}, "sites": [["Pd", "2e", 0.1421, 0.25, 0.091], ["Pd", "2e", 0.2824, 0.25, 0.4845], ["Pd", "2e", 0.7384, 0.25, 0.191], ["Ga", "2e", 0.9876, 0.25, 0.6828], ["Sn", "2e", 0.5669, 0.25, 0.7891]]}}, "values": {"formation_energy_eV_per_atom": -0.508, "energy_above_hull_meV_per_atom": 80, "cohesive_energy_eV_per_atom": 4.19, "band_gap_eV": 0.0, "states_at_fermi_level_per_eV_per_atom": 0.28, "unenhanced_sommerfeld_coefficient_mJ_per_K2_per_mol_of_atoms": 0.67, "density_g_per_cm3": 10.32, "volume_Å3_per_atom": 16.33, "magnetic_order": "none", "formation_energy_with_spin_orbit_eV_per_atom": -0.503, "band_gap_with_spin_orbit_eV": 0.0, "states_at_fermi_level_with_spin_orbit_per_eV_per_atom": 0.29, "dimensions_of_bonding": 3, "is_polar": false, "nearest_neighbours_Å": {"Pd–Ga": 2.48, "Pd–Sn": 2.66}, "neighbours": {"Pd1": "3 Ga (1 at 2.54 and 2 at 2.59 Å), 2 Sn at 2.66 Å and 7 Pd at 2.86 to 3.12 Å", "Pd2": "3 Ga (1 at 2.48 and 2 at 2.64 Å), 3 Sn (1 at 2.73 and 2 at 2.97 Å) and 5 Pd (1 at 2.89, 2 at 3.11 and 2 at 3.12 Å)", "Pd3": "2 Ga at 2.62 Å, 3 Sn (2 at 2.73 and 1 at 3.18 Å) and 8 Pd (2 at 2.92, 2 at 3.11 and 4 at 3.12 Å)", "Ga": "8 Pd at 2.48 to 2.64 Å", "Sn": "8 Pd at 2.66 to 3.18 Å and 4 Sn (2 at 3.12 and 2 at 3.34 Å)"}, "shortest_distances_of_other_pairs_Å": {"Ga–Ga": 3.12, "Ga–Sn": 3.36}, "lowest_mixture_of_other_formulas": [{"formula": "Pd2Ga", "space_group": "Pnma", "share_of_atoms": 0.6, "formation_energy_eV_per_atom": -0.645, "structure_is_from": "the Materials Project"}, {"formula": "PdSn", "space_group": "Pnma", "share_of_atoms": 0.4, "formation_energy_eV_per_atom": -0.503, "structure_is_from": "the Materials Project"}], "energy_above_that_mixture_meV_per_atom": 80}, "notes_on_the_results": {"notes": ["DFT reaches this structure both by itself and after a learned potential has taken the relaxation's first steps. No distortion of lower symmetry was looked for, except any that an order of spins or orbitals brings, so the crystal may be unstable against one.", "The crystal's relaxation moved far from the starting structure.", "No lower state came from starting with parallel spins."]}, "run_times": {"relaxation_and_ground_state": ["The learned potential PET-MAD, first guess at the structure, which DFT may not use (10 atoms): 10 s on 4 vCPUs (AMD EPYC).", "r²SCAN single point, 3 runs (10 atoms): from 8 s (60 k-points, spin-polarised) to 14 s (192 k-points, light settings) on 4 vCPUs, summing to 31 s.", "r²SCAN single point, 3 runs (10 atoms): from 13 s (192 k-points, spin-polarised, light settings) to 25 s (528 k-points) on 16 vCPUs (Intel Xeon), summing to 53 s.", "r²SCAN relaxation, 5 runs (10 atoms): from 10 s (90 k-points, 2 steps) to 41 s (528 k-points, 6 steps) on 16 vCPUs (Intel Xeon), summing to 2.0 min.", "r²SCAN single point with band energies (10 atoms, 294 k-points, bands at 382 k-points): 22 s on 16 vCPUs (Intel Xeon).", "r²SCAN single point with density of states (10 atoms, 120 k-points, 960-point k-mesh for the density of states): 22 s on 16 vCPUs (Intel Xeon).", "r²SCAN+SOC single point with density of states (10 atoms, 120 k-points, 960-point k-mesh for the density of states): 69 s on 16 vCPUs (Intel Xeon).", "Together these used 80 vCPU-minutes."]}}